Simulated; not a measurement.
{"formula": "SiC", "space_group": "P3m1", "property": "orbital make-up of the electronic states", "method": {"name": "r²SCAN, with Löwdin's projections of the states", "program": "our DFT code", "known_error": "In our tests on 61 crystals, our DFT code and VASP agreed within 0.05 eV on a centre and 1 point on a share nine times in ten, but another choice of orbitals often changes a share by 10 to 60% of itself, and typically moves a centre by 0.1 eV, or by 0.3 for an early metal's d and 0.7 for a metal's p."}, "notes": ["Our DFT code projects the states on free atoms' orbitals, made orthogonal by Löwdin's method, and our own script averages over energy, so counts and shares are approximate.", "A shell's centre is the mean energy of the middle 80% of its filled states, over all its element's atoms, and its marks are the means around their 10% and 90% points. Its count includes its share of the bonds, so a formally empty shell has one too.", "Energies are from the valence-band top, and states are counted down to −17 eV. A shell may have gaps between its marks, so its centre is a mean and needn't be a level. Weight in a distant band can pull a mark far out, and the centre too.", "The shares of the highest filled and the lowest empty state are means over any states that are degenerate with them. Those within 0.3 eV can differ, since a flatter band nearby can outweigh that state.", "The remaining notes are on the crystal's structure and ground state.", "The gap in r²SCAN is typically 20 to 30% too narrow, by our tests."], "caution": "Some of these results are doubtful; see the notes after them.", "structure": {"cell": {"a": 3.079, "c": 35.243}, "sites": [["Si", "1a", 0, 0, 0], ["Si", "1a", 0, 0, 0.143], ["Si", "1a", 0, 0, 0.3572], ["Si", "1a", 0, 0, 0.5714], ["Si", "1a", 0, 0, 0.7143], ["Si", "1b", "1/3", "2/3", 0.0715], ["Si", "1b", "1/3", "2/3", 0.2857], ["Si", "1b", "1/3", "2/3", 0.4286], ["Si", "1b", "1/3", "2/3", 0.6429], ["Si", "1b", "1/3", "2/3", 0.8572], ["Si", "1c", "2/3", "1/3", 0.2143], ["Si", "1c", "2/3", "1/3", 0.5], ["Si", "1c", "2/3", "1/3", 0.7857], ["Si", "1c", "2/3", "1/3", 0.9286], ["C", "1a", 0, 0, 0.0536], ["C", "1a", 0, 0, 0.1965], ["C", "1a", 0, 0, 0.4109], ["C", "1a", 0, 0, 0.6249], ["C", "1a", 0, 0, 0.7679], ["C", "1b", "1/3", "2/3", 0.1252], ["C", "1b", "1/3", "2/3", 0.3392], ["C", "1b", "1/3", "2/3", 0.4822], ["C", "1b", "1/3", "2/3", 0.6966], ["C", "1b", "1/3", "2/3", 0.9109], ["C", "1c", "2/3", "1/3", 0.2679], ["C", "1c", "2/3", "1/3", 0.5536], ["C", "1c", "2/3", "1/3", 0.8392], ["C", "1c", "2/3", "1/3", 0.9822]], "relaxed_in": "r²SCAN", "starting_structure": "a measured one from the Crystallography Open Database"}, "values": {"filled_shells": {"Si 3p": {"electrons_per_atom": 2.0, "centre_eV": null, "lower_mark_eV": null, "upper_mark_eV": -1.7}, "C 2p": {"electrons_per_atom": 3.8, "centre_eV": -3.66, "lower_mark_eV": -7.7, "upper_mark_eV": -1.1}}, "shares_within_0.3_eV_of_the_valence_band_top_percent": {"C 2p": 88, "Si 3p": 8, "the rest": 4}, "shares_within_0.3_eV_of_the_conduction_band_bottom_percent": {"Si 3p": 50, "C 2p": 6, "the rest": 44}, "shares_of_the_highest_filled_state_percent": {"C 2p": 91, "Si 3p": 4, "the rest": 4}, "shares_of_the_lowest_empty_state_percent": {"Si 3p": 50, "C 2p": 5, "the rest": 45}}, "ground_state": {"method": "r²SCAN", "program": "our DFT code", "energy_above_hull_meV_per_atom": 0, "magnetic_order": "none"}, "notes_on_the_results": {"notes": ["Part of Si 3p lies far down, among the s bands, which pull its lower mark down to −13.2 eV, and can pull its centre too, which comes out at −6.18 eV, so neither is given as a value.", "The rest of the states lies in shells that aren't named, such as most elements' outer s, or in no orbital, as between the atoms. At the conduction-band bottom it is so large that the named shells are a poor description.", "The remaining notes are on the crystal's structure and ground state.", "Another structure of this formula is level with the crystal within the error of its estimate. The estimate rests on a stored DFT result in VASP's r²SCAN, shifted by a fit to the scale of our DFT code's r²SCAN. Only the shift depends on a structure that a learned potential relaxed."]}, "run_times": {"this_property": ["Our DFT code, r²SCAN single point with density of states (28 atoms, 300 k-points, 1,323-point k-mesh for the density of states): 39 s on 16 vCPUs (AMD EPYC)."]}}